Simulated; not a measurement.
{"material": "amorphous SiO₂/largely crystalline HfO₂ with an oxide layer of 75% Li and 25% W", "family": "dipole layers between amorphous silica and largely crystalline hafnia", "design": {"dopant": "Li", "codopant": "W", "share": 25}, "added_cations_1e14_per_cm2": {"Li": 5.44, "W": 1.81}, "method": "Learned potentials made this structure. NEP89 quenched the two films, and PET-MAD relaxed them, and then, with every mass set to 25 u, melted the middle of the stack at 5000 K, held it at 3200 K for 4.5 ps, cooled it to 1400 K in 9 ps and then to 100 K, and relaxed it. r²SCAN at 500 eV (PAW, Γ point, dipole correction) then relaxed it for up to 12 steps, towards 0.12 eV/Å. Atoms tagged 0 stayed where the potentials put them, and those tagged 2 moved as one body. The undoped stacks' and crystalline oxides' values were calculated beforehand in the DFT code, with the same PAW files. A threshold shift is the vacuum step of a blank, which is the same stack with a layer of HfO₂, less this stack's.", "check_against_measurements": "This method missed its check: for six elements, differences between mean shifts were 0.32 V off, where 0.25 was allowed and predicting no change gives 0.44. That supports a large change's direction, and not its size. The other quantities are unchecked. No measured shift was compared for Li. No measured shift was compared for W.", "limits": "There is no silicon channel, gate metal or fixed charge, and the layer was put at the interface by hand. The potentials have no explicit long-range electrostatics. PET-MAD's energies favour large dipoles more than r²SCAN's do, so it probably exaggerates differences between layers. The slab's free faces can set its gap. The melt's height is fixed by an assumed volume for each oxide, which the added thickness mostly repeats.", "note": "This is one small glass. Its step scatters from glass to glass by 0.6 to 1.2 V, depending on the layer, so only the mean of many is a prediction. A state's shares are as the DFT code divides it among the atoms, and another division would give other shares.", "zero_of_the_shifts": "The blank only adds HfO₂ to HfO₂, which should shift nothing, yet its vacuum step lies 0.26 ± 0.05 V from that of the stack with no layer, for an unknown cause. So the zero of these shifts is unsure by about that much, and those from the blank were mostly more negative than the measured ones.", "threshold_shift_of_all_cells_V": {"mean": -0.741, "standard_error": 0.079, "cells": 127, "mean_from_the_stack_with_no_layer": -0.474}, "r2SCAN": {"vacuum_step_hafnia_less_silica_eV": -0.269, "slab_gap_eV": 3.664, "highest_filled_state_shares": {"O": 0.95, "Si": 0.0, "Hf": 0.05, "W": 0.0, "Li": 0.0}, "lowest_empty_state_shares": {"O": 0.39, "Si": 0.0, "Hf": 0.05, "W": 0.54, "Li": 0.02}, "threshold_shift_V": -1.324, "largest_force_left_eV_per_angstrom": 0.101, "dopants": {"Li": {"effective_coordination_number": 3.5, "oxygen_bond_angstrom": 2.019, "share_of_its_oxygens_on_Si": 0.11, "share_of_its_oxygens_on_Hf": 0.74}, "W": {"effective_coordination_number": 4.39, "oxygen_bond_angstrom": 1.823, "share_of_its_oxygens_on_Si": 0.0, "share_of_its_oxygens_on_Hf": 0.56}}, "Si_O_Si_bridges": 47, "oxygens_on_one_Si": 2, "O_O_bonds": 0}, "structure_from_the_learned_potentials": {"cell_angstrom": [10.5, 10.5, 28.0], "elements": "O O O Si O O Si O O Si Si Si O O Si Si O Si O Si O Si Si Si O O Si O Si O O O Si Si O O Si O O Si O O Si O O O O O O O O O O Si O Si Si O O Si O O O O O O O O Si O O O O O O O Hf Hf Hf Hf Hf Hf O Hf O Hf O O O O Hf O Hf O O O Hf O O Hf O O O O O O Hf Hf O O O O Hf Hf O O O O O O O O O O Hf O O O O O Hf Hf Hf Hf O Hf O Hf O O O O O Hf O W O Li Li O O W O Li O O Li Li O O Li", "tags": "10010000100000111011110111110010001010000100001011110011000110000111010121122221211111121222112222112211111121212121211121222121221122221212122111111111111111111", "positions_angstrom": [[1.3, 10.249, 12.512], [1.394, 6.51, 7.27], [8.62, 4.161, 5.013], [0.428, 6.502, 10.843], [8.257, 10.079, 8.552], [5.277, 7.773, 5.484], [3.845, 8.242, 6.052], [9.301, 0.424, 6.451], [5.01, 8.368, 9.991], [4.896, 7.31, 8.763], [1.675, 0.043, 8.638], [8.517, 4.153, 8.14], [9.757, 8.275, 7.184], [2.667, 0.768, 7.601], [8.419, 9.879, 10.173], [7.047, 2.193, 10.868], [5.702, 2.267, 11.828], [6.628, 7.547, 6.338], [4.257, 5.956, 9.444], [2.605, 0.177, 11.682], [4.066, 2.215, 9.769], [7.297, 7.483, 12.099], [4.367, 3.67, 6.055], [4.563, 8.289, 11.558], [9.972, 9.897, 10.643], [9.785, 5.496, 11.458], [8.314, 4.957, 11.03], [0.613, 7.775, 11.834], [2.022, 5.938, 5.887], [6.277, 7.185, 7.905], [7.852, 8.517, 10.906], [3.202, 4.806, 5.921], [3.911, 0.792, 6.59], [8.727, 9.536, 7.102], [6.557, 2.542, 9.364], [3.847, 7.892, 7.656], [0.038, 9.304, 12.084], [3.892, 2.138, 5.632], [4.679, 3.568, 7.645], [0.535, 7.675, 7.99], [0.061, 2.708, 6.181], [7.983, 3.403, 11.468], [7.195, 4.681, 5.683], [7.486, 8.92, 6.27], [1.434, 8.998, 8.234], [0.747, 5.16, 5.17], [9.41, 9.343, 13.186], [3.81, 9.864, 5.81], [10.493, 7.066, 9.394], [7.645, 0.67, 10.894], [5.886, 8.217, 12.471], [3.114, 1.673, 12.093], [7.202, 4.192, 7.221], [10.064, 4.243, 5.832], [7.137, 5.987, 11.457], [3.419, 5.66, 10.825], [5.148, 2.332, 8.573], [7.341, 6.294, 5.622], [0.371, 0.977, 8.437], [4.16, 2.637, 11.327], [2.27, 0.097, 10.118], [2.702, 7.331, 5.298], [9.688, 4.899, 7.283], [8.979, 2.593, 8.257], [5.714, 4.137, 5.205], [1.808, 5.657, 10.666], [3.86, 4.226, 11.463], [8.27, 4.98, 9.445], [9.943, 1.676, 7.305], [3.742, 6.91, 11.816], [5.21, 1.019, 7.586], [3.788, 9.617, 12.005], [10.027, 0.943, 22.987], [1.48, 9.649, 17.359], [4.631, 1.652, 17.355], [1.278, 3.336, 20.972], [3.03, 4.754, 21.453], [1.278, 2.091, 22.559], [8.283, 7.336, 22.562], [10.11, 5.737, 17.363], [6.53, 4.755, 21.452], [8.263, 3.403, 18.865], [6.665, 7.312, 19.123], [8.205, 8.512, 18.72], [6.97, 1.647, 15.995], [3.065, 0.469, 17.847], [7.843, 7.805, 16.775], [8.289, 8.585, 20.98], [8.391, 4.688, 17.351], [1.279, 5.864, 21.172], [10.03, 10.0, 21.465], [1.281, 8.585, 20.979], [1.217, 3.096, 18.847], [9.897, 7.269, 18.678], [10.034, 8.632, 22.942], [3.029, 8.634, 22.935], [8.279, 2.089, 22.557], [3.027, 3.386, 22.928], [3.074, 4.5, 19.261], [8.864, 8.153, 15.044], [10.028, 3.385, 22.933], [4.778, 0.615, 21.169], [9.796, 9.889, 15.679], [10.078, 6.616, 15.528], [6.449, 9.792, 19.323], [3.061, 7.204, 19.213], [4.884, 8.214, 18.906], [3.102, 5.85, 17.705], [4.781, 5.868, 21.164], [1.204, 4.373, 17.243], [6.527, 3.385, 22.923], [6.647, 2.041, 18.865], [3.027, 10.002, 21.462], [6.313, 0.5, 17.638], [3.034, 6.191, 22.981], [6.415, 4.462, 19.3], [8.281, 0.612, 21.173], [10.093, 4.525, 19.337], [7.349, 9.711, 14.866], [10.137, 9.733, 19.25], [3.029, 0.945, 22.984], [7.995, 7.215, 13.495], [1.277, 0.613, 21.174], [4.776, 3.342, 20.969], [6.528, 10.003, 21.461], [4.799, 6.832, 17.325], [6.531, 6.192, 22.98], [3.044, 5.646, 15.242], [8.285, 3.336, 20.971], [8.282, 5.865, 21.169], [10.298, 0.394, 17.471], [4.787, 3.1, 18.878], [4.777, 2.091, 22.553], [4.782, 7.338, 22.559], [10.03, 6.19, 22.985], [10.03, 4.751, 21.457], [9.872, 2.062, 18.704], [1.281, 7.337, 22.564], [3.017, 1.971, 19.25], [6.532, 8.634, 22.933], [3.061, 9.71, 19.379], [4.78, 8.59, 20.977], [6.526, 0.945, 22.982], [1.287, 8.301, 18.85], [8.124, 1.486, 13.562], [3.864, 4.052, 15.271], [4.795, 9.583, 17.312], [7.627, 10.189, 12.889], [5.904, 8.026, 16.202], [1.477, 1.658, 17.315], [9.695, 1.824, 15.927], [8.34, 0.798, 15.176], [5.248, 3.911, 14.204], [1.439, 6.802, 15.334], [4.38, 4.146, 17.04], [8.243, 10.384, 17.569], [6.667, 5.861, 17.925], [6.693, 2.859, 13.63], [2.681, 2.815, 14.933], [1.496, 6.943, 17.264], [0.956, 2.727, 15.826]]}, "structure_after_r2SCAN": {"cell_angstrom": [10.5, 10.5, 28.0], "elements": "O O O Si O O Si O O Si Si Si O O Si Si O Si O Si O Si Si Si O O Si O Si O O O Si Si O O Si O O Si O O Si O O O O O O O O O O Si O Si Si O O Si O O O O O O O O Si O O O O O O O Hf Hf Hf Hf Hf Hf O Hf O Hf O O O O Hf O Hf O O O Hf O O Hf O O O O O O Hf Hf O O O O Hf Hf O O O O O O O O O O Hf O O O O O Hf Hf Hf Hf O Hf O Hf O O O O O Hf O W O Li Li O O W O Li O O Li Li O O Li", "tags": "10010000100000111011110111110010001010000100001011110011000110000111010121122221211111121222112222112211111121212121211121222121221122221212122111111111111111111", "positions_angstrom": [[1.389, 10.267, 12.483], [1.394, 6.51, 7.27], [8.62, 4.161, 5.013], [0.457, 6.545, 10.838], [8.257, 10.079, 8.552], [5.277, 7.773, 5.484], [3.845, 8.242, 6.052], [9.301, 0.424, 6.451], [5.042, 8.369, 9.98], [4.896, 7.31, 8.763], [1.675, 0.043, 8.638], [8.517, 4.153, 8.14], [9.757, 8.275, 7.184], [2.667, 0.768, 7.601], [8.443, 9.939, 10.183], [7.065, 2.265, 10.878], [5.726, 2.345, 11.837], [6.628, 7.547, 6.338], [4.276, 5.954, 9.436], [2.684, 0.207, 11.655], [4.075, 2.236, 9.773], [7.385, 7.607, 12.209], [4.367, 3.67, 6.055], [4.623, 8.305, 11.558], [10.021, 9.964, 10.577], [9.857, 5.499, 11.429], [8.362, 5.028, 11.018], [0.599, 7.842, 11.803], [2.022, 5.938, 5.887], [6.277, 7.185, 7.905], [7.903, 8.599, 10.955], [3.202, 4.806, 5.921], [3.911, 0.792, 6.59], [8.727, 9.536, 7.102], [6.557, 2.551, 9.358], [3.847, 7.892, 7.656], [0.098, 9.397, 12.018], [3.892, 2.138, 5.632], [4.679, 3.568, 7.645], [0.535, 7.675, 7.99], [0.061, 2.708, 6.181], [8.02, 3.477, 11.397], [7.195, 4.681, 5.683], [7.486, 8.92, 6.27], [1.434, 8.998, 8.234], [0.747, 5.16, 5.17], [9.497, 9.6, 13.123], [3.81, 9.864, 5.81], [10.492, 7.075, 9.385], [7.688, 0.743, 10.91], [5.912, 8.229, 12.498], [3.158, 1.7, 12.099], [7.202, 4.192, 7.221], [10.064, 4.243, 5.832], [7.288, 6.093, 11.582], [3.445, 5.691, 10.828], [5.148, 2.332, 8.573], [7.341, 6.294, 5.622], [0.371, 0.977, 8.437], [4.189, 2.676, 11.327], [2.311, 0.113, 10.097], [2.702, 7.331, 5.298], [9.688, 4.899, 7.283], [8.979, 2.593, 8.257], [5.714, 4.137, 5.205], [1.842, 5.722, 10.65], [3.864, 4.255, 11.462], [8.256, 5.035, 9.422], [9.943, 1.676, 7.305], [3.775, 6.942, 11.806], [5.21, 1.019, 7.586], [3.868, 9.658, 11.967], [10.295, 1.962, 22.972], [1.725, 10.644, 17.332], [4.888, 2.665, 17.348], [1.546, 4.355, 20.956], [3.298, 5.772, 21.438], [1.545, 3.109, 22.544], [8.551, 8.354, 22.548], [10.38, 6.716, 17.416], [6.798, 5.773, 21.437], [8.525, 4.402, 18.859], [6.909, 8.313, 19.168], [8.467, 9.453, 18.73], [7.1, 2.283, 15.738], [3.306, 1.49, 17.821], [8.186, 8.514, 16.875], [8.557, 9.603, 20.965], [8.692, 5.623, 17.32], [1.547, 6.882, 21.157], [10.298, 11.018, 21.45], [1.549, 9.604, 20.964], [1.467, 4.079, 18.827], [10.2, 8.257, 18.752], [10.301, 9.65, 22.927], [3.297, 9.652, 22.92], [8.547, 3.107, 22.542], [3.295, 4.405, 22.913], [3.36, 5.513, 19.25], [9.021, 8.706, 15.024], [10.296, 4.403, 22.918], [5.046, 1.634, 21.154], [9.977, 10.53, 15.601], [10.405, 7.376, 15.497], [6.724, 10.805, 19.292], [3.329, 8.214, 19.202], [5.146, 9.229, 18.894], [3.382, 6.866, 17.695], [5.049, 6.886, 21.149], [1.474, 5.359, 17.246], [6.794, 4.404, 22.908], [6.95, 3.061, 18.754], [3.295, 11.02, 21.447], [6.555, 1.493, 17.598], [3.302, 7.21, 22.966], [6.678, 5.47, 19.274], [8.549, 1.63, 21.158], [10.368, 5.511, 19.324], [7.496, 10.244, 14.861], [10.378, 10.748, 19.221], [3.296, 1.964, 22.969], [8.086, 7.538, 13.626], [1.544, 1.632, 21.159], [5.044, 4.36, 20.954], [6.796, 11.021, 21.446], [5.072, 7.852, 17.31], [6.798, 7.21, 22.965], [3.336, 6.622, 15.166], [8.552, 4.355, 20.956], [8.549, 6.883, 21.154], [10.532, 1.341, 17.43], [5.055, 4.128, 18.861], [5.045, 3.11, 22.538], [5.05, 8.356, 22.544], [10.297, 7.208, 22.97], [10.298, 5.77, 21.442], [10.101, 3.037, 18.628], [1.548, 8.355, 22.549], [3.263, 2.98, 19.214], [6.8, 9.652, 22.918], [3.317, 10.73, 19.354], [5.048, 9.608, 20.962], [6.794, 1.963, 22.967], [1.558, 9.305, 18.842], [8.432, 1.838, 13.456], [4.094, 5.0, 15.251], [5.045, 10.589, 17.289], [7.827, 10.566, 12.914], [6.128, 9.098, 16.104], [1.685, 2.641, 17.286], [9.853, 2.535, 15.8], [8.583, 1.334, 15.133], [5.47, 4.689, 14.207], [1.724, 7.734, 15.324], [4.611, 5.139, 17.022], [8.467, 11.256, 17.434], [6.966, 6.929, 17.855], [6.716, 3.228, 14.053], [2.873, 3.793, 14.947], [1.757, 7.942, 17.259], [1.119, 3.72, 15.806]]}, "run_times": ["melt and quench of 2 cells with the learned potential PET-MAD, 64 runs (161 atoms): 2,930 to 5,419 s each on 4 vCPUs (AMD EPYC, Intel Xeon).", "r²SCAN relaxation, 127 runs (161 atoms): 95 to 744 s each on 16 vCPUs (AMD EPYC, Intel Xeon).", "HSE06 single point, 4 runs (161 atoms): 447 to 603 s each on 16 vCPUs (AMD EPYC, Intel Xeon)."]}